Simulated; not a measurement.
{"formula": "TaNb2Mo3", "space_group": "P4/mmm", "property": "phonon-limited electrical resistivity", "method": {"name": "Harmonic phonons and their coupling to the electrons by linear response in PBEsol, with spin–orbit coupling, and then the Boltzmann equation, whose result our own script scales to the converged plasma energy", "program": "dft", "known_error": "In our tests on 16 heavy metals it gave 0.6 to 1.3 times the measured resistivities, and typically 0.85 times."}, "notes": ["Ta and Nb are ordered here on sites with like surroundings, over which a real sample may mix them at random. The resistivity is the ordered model's. Scattering by disorder is left out, and can far outweigh the phonons', so the disordered alloy's may be many times higher.", "The mesh of phonons stands for a supercell 13 Å wide. The electrons' smearing of 0.4 eV, with which the phonons were calculated, can hide a weak charge-density wave. For the sums over the Fermi surface, the phonons and their coupling were interpolated onto a much denser mesh.", "The resistivity that is given without an axis is the inverse of the conductivity's mean over directions, the mean free path is a mean too, and the plasma energy a root mean square.", "In our tests on 19 superconductors, which were without spin–orbit coupling, λ in PBEsol missed the value inferred from experiment by a factor of 1.4 on average.", "It's in PBEsol since we don't run r²SCAN's linear response with spin–orbit coupling."], "caution": "Some of these results are doubtful; see the notes after them.", "values": {"resistivity_300K_microohm_cm": 4.6, "resistivity_by_axis_300K_microohm_cm": {"a": 4.3, "c": 5.5}, "resistivity_rise_300K_percent_per_K": 0.38, "resistivity_77K_microohm_cm": 0.55, "resistivity_of_8nm_wire_along_best_of_three_axes_300K_microohm_cm": 13, "current_weighted_mean_free_path_300K_nm": 16, "drude_lifetime_300K_fs": 17, "electronic_thermal_conductivity_by_wiedemann_franz_300K_W_per_m_K": 160, "plasma_energy_eV": 7.9, "plasma_energy_by_axis_eV": {"a": 8.1, "c": 7.3}, "root_mean_square_fermi_speed_1e6_m_per_s": 0.84, "states_of_both_spins_at_fermi_level_per_eV_per_atom": 0.55, "electron_phonon_coupling_lambda": 0.26, "transport_electron_phonon_coupling": 0.26, "phonon_energy_below_which_half_of_the_transport_coupling_lies_meV": 24, "phonon_energy_below_which_half_of_the_resistivity_at_77K_lies_meV": 21}, "structure": {"cell": {"a": 3.217, "c": 9.659}, "sites": [["Ta", "1a", 0, 0, 0], ["Nb", "2g", 0, 0, 0.3331], ["Mo", "1d", 0.5, 0.5, 0.5], ["Mo", "2h", 0.5, 0.5, 0.1669]], "relaxed_in": "r²SCAN", "starting_structure": "a calculated one from the Open Quantum Materials Database"}, "ground_state": {"method": "r²SCAN", "program": "dft", "energy_above_hull_meV_per_atom": 2, "magnetic_order": "none"}, "notes_on_the_results": {"notes": ["The values aren't for the structure given, but for the one to which it relaxes again in PBEsol without spin–orbit coupling, where its volume is 2.1% smaller.", "In μΩ cm, the resistivity is 1207 times the transport coupling, λ_tr, over the square of the plasma energy in eV, times 0.94 for how fully 300 K excites the phonons, and times 0.98 for the rest: the current favours the states that scatter least, and the bands change within kT of the Fermi level. The rise with temperature and the value at 77 K are by Ziman's formula, which at 77 K lay 10 to 80% above the full Boltzmann equation in our tests.", "The wire is a square one along a, the best of three directions at right angles, whose walls scatter every electron diffusely. Wires in other directions may differ: in our two tests on cubic metals, they gave up to 7% more in NiAl, and about twice as much in ReO₃.", "The mean free path isn't scaled to the converged plasma energy, and its convergence with the mesh for the Fermi surface wasn't checked. With an eighth of the points on the mesh for the Fermi surface, the resistivity comes out within 1%, and the wire's differs by under 1%. The full mesh's density of states is within 3% of the converged one. The phonons' own mesh wasn't refined. At q = (0, 0, 0.5), q = (0.5, 0, 0.5) and q = (0.5, 0.5, 0.5) in the reciprocal axes of the cell that is given, where a distortion would double the primitive cell, the phonons are merely interpolated, so an instability there could be missed."]}, "run_times": {"this_property": ["PBEsol single point, 2 runs (6 atoms): 6 s (100 k-points) and 15 s (968 k-points) on 4 vCPUs (Intel Xeon).", "PBEsol relaxation, 2 runs (6 atoms): 17 s (384 k-points, 6 steps) and 23 s (968 k-points, 4 steps) on 4 vCPUs (Intel Xeon).", "PBEsol+SOC DFPT electron–phonon coupling with its ground state, Boltzmann resistivity and Eliashberg equations (6 atoms, 432 k-points, 16-point q-mesh, 8,192-point fine k- and q-mesh): 86 min on 60 vCPUs (Intel Xeon).", "Together these used 86 vCPU-hours."]}}